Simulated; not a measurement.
{"formula": "Ti5Ga2Si2", "space_group": "Cmce", "property": "Bader charges", "method": {"name": "r²SCAN, with Bader's analysis of the density", "program": "our DFT code", "known_error": "In our tests on over 100 crystals, our DFT code's and VASP's mean charges of an element differed by 0.01 e in the median, and by about 0.3 e at most, in perchlorates, where our DFT code's match a calculation with all the electrons."}, "notes": ["Sites are numbered by element in the order of the structure's list, and are given only where an element's atoms differ by 0.05 e or more.", "A Bader charge is not an oxidation state: in a salt it's usually smaller, and in an alloy it also counts how the atoms share the space.", "Our own script averages the atoms' charges, and gives any maximum of the density on a bond between two like atoms of a non-metal or metalloid to those atoms.", "Electrons between the atoms, as in an electride, count as an atom's unless the density has a maximum there."], "values": {"mean_charges_e": {"Ti": 1.2, "Ga": -1.33, "Si": -1.68}, "charges_of_unlike_sites_e": {"Ti1": 1.13, "Ti2": 1.22}, "mean_basin_volumes_Å3": {"Ti": 11.3, "Ga": 23.0, "Si": 20.5}}, "structure": {"cell": {"a": 12.877, "b": 6.701, "c": 6.64}, "sites": [["Ti", "4a", 0, 0, 0], ["Ti", "16g", 0.1298, 0.177, 0.3241], ["Ga", "8d", 0.213, 0, 0], ["Si", "8f", 0, 0.126, 0.6262]], "relaxed_in": "r²SCAN", "starting_structure": "a calculated one from the Alexandria database"}, "ground_state": {"method": "r²SCAN", "program": "our DFT code", "energy_above_hull_meV_per_atom": 68, "magnetic_order": "none"}, "run_times": {"this_property": ["Our DFT code, r²SCAN single point with Bader charges (18 atoms, 320 k-points): 18 s on 16 vCPUs (Intel Xeon)."]}}